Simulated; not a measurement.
{"series": "Guests put into the same voids of amorphous Ta₃₉Al₁₄N₄₇, in which only the guest changes", "guest": "Au", "host": "amorphous Ta₃₉Al₁₄N₄₇", "what": "One extra Au atom, put in turn into each cell's roomiest void and the roomiest that lies 4.5 Å or more from that, and the lowest way that was found out of the place in which it comes to rest. That can be the site of a host atom, which it has pushed away. These are single hops, often uphill or with neighbours moving too, and not a path across the film.", "method": "Plane-wave PAW DFT in our DFT code, in neutral cells at the host's own lattice, with a Gaussian smearing of 0.1 eV and no vibrational terms. r²SCAN relaxed the atoms to about 0.025 eV/Å, and ran climbing-image elastic bands to 0.06, at the one k-point (¼, ¼, ¼) and without the program's default test that a top has only one unstable direction. Its energies are single points with a search for lower electronic states, on a shifted 2×2×2 mesh, with a smooth cutoff centred on 510 eV, and are extrapolated to no smearing. PBEsol and RPBE have the same structures, scaled to the host's volume in that functional, with no relaxation or search of their own, so a very low barrier can come out negative. They start from r²SCAN's state, or for a foreign guest from V to Ni afresh, with a moment on it.", "search": "The learned potential PET-MAD-S 1.6 let the guest fall, up to six times, to any lower state that it found within 2 Å or behind a barrier under 0.3 eV. It then pulled it in up to 16 directions until it rested in a well 2 Å or more away, and relaxed up to six of those paths. r²SCAN ran up to four of the lowest. From r²SCAN's start, another learned potential then made bands to up to 32 points around the guest, and r²SCAN ran up to three of the lowest. Where r²SCAN met a lower start, both searches proposed again from there, for up to six rounds in all. r²SCAN's lowest band from the last start that moves the guest 1.8 Å or more is given, with any that ends in a well preferred.", "definitions": "The solution energy is the cell's with the guest, less the host's and that of an atom of the guest's element. Where the host relaxed to a lower state once the guest was taken out, that state is the reference (host_settled_by_eV). The barrier is the path's top over its start, and the top over the element is the sum of those two. Any settling of the glass along the path counts in its top and end. An element's reference is its crystal, relaxed in each functional: face-centred cubic Au. A rate is (kT/h) exp(−barrier/kT), with that prefactor assumed, for a guest that is already at the start. It ignores the hop back, and so is no rate of diffusion. Neighbours lie within 0.45 Å of the sum of the two covalent radii. Charges and volumes are Bader's, and are null where the program warned of unstable basins at or beside the guest, and for Be, whose charges proved erratic. Moments are Hirshfeld's, and in a host that is otherwise no magnet a small one on the cell alone may be an artefact. atoms_near lists those within 3.6 Å of the guest, by their x, y and z from it in Å. band is at the one k-point, and gives each image's distance of the guest from its start in Å, and its energy in eV. Of the other bands, an unfinished one was usually stopped as too high, so its top is no saddle, and one to no well ends under 0.05 eV below its top. band's_warnings are the program's own codes. estimated_change_at_a_relaxed_volume_eV comes from the pressures and the bulk modulus, and isn't included in any value.", "lab_check": "This missed its check. It rests on three loose measurements of Cu's activation energy, with a mark of 25% on average. The last probably includes the energy of solution, and our mean top over the element is 58% under it. We found no value that we could use for amorphous Ta–N, Ta–Si–N, Ti–Si–N, W–N or a carbide. In 32 scored cases in metallic glasses the same barrier was on average 53% off, and too low in all. So these single hops' barriers and rates shouldn't be taken for those of long-range diffusion. No solution energy was checked.", "known_errors": "Sites differ, so in nitrides and carbides a case's mean solution energy has a standard error of about 0.24 eV (34% of its typical size), and its mean barrier one of 0.23 eV (18%). In other hosts those are 0.16 eV (26%) and 0.18 eV (16%). A missed path leaves a barrier too high, and a missed site leaves a solution energy too high and usually its barrier too low. A settling of the glass that no run exposed counts as binding, and leaves a solution energy too low. The later rounds of the search lowered the first round's top by over 0.1 eV in 161 of 791 voids. In 5% of hops the motion across the top is chiefly the host's, so the barrier of the guest's own step may differ. In 15 cases, a search twice as hard from another seed moved 90 solution energies by a mean of 0.24 eV (31% of their mean size): 22 down and 14 up by over 0.1 eV, and at worst by 2.0. It moved 88 barriers by a mean of 0.29 eV (22% of their mean size): 22 down and 24 up by over 0.1 eV, and at worst by 2.5. It moved those 15 cases' mean barriers by a mean of 0.16 eV (12% of their mean size). Going from the one k-point to the mesh moved 1309 barriers of voids and vacancies by a mean of 0.05 eV (5% of their mean size), and a 3×3×3 mesh then moved 16 voids' barriers by a mean of 0.02 eV (1% of their mean size). VASP's r²SCAN, on the same structures, differed from 23 barriers by a mean of 0.005 eV (0.5% of their mean size). The test of a top's order left 13 voids' barriers unchanged, 12 of them in metallic glasses. Three more, in trial cells of nitrides, gave no comparison, as the repeat found a lower start. No larger cell was tried.", "the_host": {"cells": "3 periodic cells with no surface, chosen from four or five for a low energy and no strong Bragg peak, though so small a cell can be partly ordered or demixed. Learned potentials quenched them from the melt (NEP89, under 1 GPa, at about 500 and 600 K/ps; PET-MAD-S 1.6 at about 200 K/ps), with springs to keep hot anions from pairing. The learned PET-MAD-S 1.6 annealed each briefly and kept whichever of 430 or more local disturbances, swaps of unlike atoms among them, lowered it, and r²SCAN relaxed it to about zero stress. Such a glass can still settle further, and a deposited film can be more porous, less pure or crystalline.", "atoms_in_a_cell": {"Al": 16, "N": 52, "Ta": 44}, "in_r²SCAN_without_spin": {"density_g_cm3": 11.05, "one_cell's_rough_bulk_modulus_GPa": 220, "states_at_the_Fermi_level_per_eV_and_atom": 0.23}}, "over_the_voids": {"solution_energy_eV": {"count": 6, "r²SCAN's_range": [0.61, 3.69], "r²SCAN's_standard_error": 0.44, "methods'_agreement_beyond_0.05_eV": {"on_each_member's_sign": {"agree": 6, "disagree": 0}, "on_each_pair's_order": {"agree": 15, "disagree": 0}}}, "barrier_eV": {"count": 6, "r²SCAN's_range": [0.73, 2.35], "r²SCAN's_standard_error": 0.29, "methods'_agreement_beyond_0.05_eV": {"on_each_member's_sign": {"agree": 6, "disagree": 0}, "on_each_pair's_order": {"agree": 13, "disagree": 2}}}, "top_over_the_element_eV": {"count": 6, "r²SCAN's_range": [4.48], "r²SCAN's_standard_error": 0.29, "methods'_agreement_beyond_0.05_eV": {"on_each_member's_sign": {"agree": 6, "disagree": 0}, "on_each_pair's_order": {"agree": 14, "disagree": 0, "too_close_to_tell": 1}}}}, "voids": [{"cell": 1, "end_over_start_eV": {"PBEsol": 0.65, "RPBE": 0.63}, "log10_of_the_hop's_rate_per_s": {"100 °C": {"r²SCAN": -3.0, "PBEsol": -4.9, "RPBE": 0.4, "spread": 5.3}, "400 °C": {"r²SCAN": 4.3, "PBEsol": 3.3, "RPBE": 6.2, "spread": 2.9}}, "in_r²SCAN": {"start's_distance_from_the_void_Å": 1.1, "at_the_start": {"neighbours": {"Al": {"count": 1, "shortest_Å": 2.48, "mean_Å": 2.48}, "N": {"count": 2, "shortest_Å": 2.45, "mean_Å": 2.46}, "Ta": {"count": 6, "shortest_Å": 2.69, "mean_Å": 2.96}}, "charge_e": -0.96, "volume_Å³": 22.1, "moment_μB": 0.0}, "host_atoms_displaced_over_1_Å_at_the_start": {"N": 1}, "rise_in_the_cell's_pressure_on_insertion_GPa": 1.63, "estimated_change_at_a_relaxed_volume_eV": {"solution_energy": -0.04, "barrier": -0.19}, "at_the_top": {"neighbours": {"Al": {"count": 2, "shortest_Å": 2.35, "mean_Å": 2.64}, "N": {"count": 2, "shortest_Å": 2.49, "mean_Å": 2.49}, "Ta": {"count": 4, "shortest_Å": 2.52, "mean_Å": 3.0}}, "charge_e": -0.89, "volume_Å³": 23.8, "moment_μB": 0.0}, "moving_most_across_the_top": "the guest", "at_the_end": {"neighbours": {"Al": {"count": 3, "shortest_Å": 2.43, "mean_Å": 2.63}, "N": {"count": 1, "shortest_Å": 2.28, "mean_Å": 2.28}, "Ta": {"count": 4, "shortest_Å": 2.65, "mean_Å": 2.89}}, "charge_e": -1.11, "volume_Å³": 23.3, "moment_μB": 0.0}, "jump_Å": 2.38, "neighbours_left_behind": 6, "other_atoms_that_moved_over_1_Å": ["Al 1.9"], "band": [[0.0, 0.0], [0.1, 0.08], [0.2, 0.2], [0.3, 0.93], [0.4, 1.06], [0.3, 0.98], [0.6, 1.02], [1.1, 1.16], [1.5, 1.27], [2.0, 1.06], [2.4, 0.89]], "other_bands'_tops_eV": ["2.86", "3.07 (unfinished)"], "moved_with_spin": false, "rise_in_the_cell's_pressure_from_start_to_top_GPa": 2.0}}, {"cell": 1, "solution_energy_eV": {"r²SCAN": 3.69, "PBEsol": 3.28, "RPBE": 3.52}, "barrier_eV": {"PBEsol": 0.6, "RPBE": 0.53}, "top_over_the_element_eV": {"r²SCAN": 4.48, "PBEsol": 3.88, "RPBE": 4.05}, "end_over_start_eV": {"r²SCAN": 0.33, "PBEsol": 0.27, "RPBE": 0.08}, "log10_of_the_hop's_rate_per_s": {"100 °C": {"r²SCAN": 2.3, "PBEsol": 4.8, "RPBE": 5.7, "spread": 3.4}, "400 °C": {"r²SCAN": 7.3, "PBEsol": 8.7, "RPBE": 9.2, "spread": 1.9}}, "in_r²SCAN": {"start's_distance_from_the_void_Å": 0.3, "at_the_start": {"neighbours": {"Al": {"count": 3, "shortest_Å": 2.41, "mean_Å": 2.59}, "N": {"count": 2, "shortest_Å": 2.18, "mean_Å": 2.23}, "Ta": {"count": 4, "shortest_Å": 2.57, "mean_Å": 2.88}}, "charge_e": -0.73, "volume_Å³": 19.9, "moment_μB": 0.0}, "host_atoms_displaced_over_1_Å_at_the_start": {}, "rise_in_the_cell's_pressure_on_insertion_GPa": 2.66, "estimated_change_at_a_relaxed_volume_eV": {"solution_energy": -0.12, "barrier": 0.0}, "at_the_top": {"neighbours": {"Al": {"count": 4, "shortest_Å": 2.4, "mean_Å": 2.62}, "Ta": {"count": 2, "shortest_Å": 2.53, "mean_Å": 2.7}}, "charge_e": -0.83, "volume_Å³": 20.1, "moment_μB": 0.0}, "moving_most_across_the_top": "N, 2.7 Å from the guest", "at_the_end": {"neighbours": {"Al": {"count": 5, "shortest_Å": 2.39, "mean_Å": 2.72}, "N": {"count": 1, "shortest_Å": 2.46, "mean_Å": 2.46}, "Ta": {"count": 3, "shortest_Å": 2.53, "mean_Å": 2.77}}, "charge_e": -1.26, "volume_Å³": 22.5, "moment_μB": 0.0}, "jump_Å": 2.52, "neighbours_left_behind": 7, "other_atoms_that_moved_over_1_Å": ["N 1.5"], "band": [[0.0, 0.0], [0.4, 0.21], [0.9, 0.59], [1.4, 0.69], [1.7, 0.76], [1.9, 0.4], [2.1, 0.25], [2.5, 0.23]], "other_bands'_tops_eV": ["1.24 (unfinished)", "1.26 (unfinished)", "1.50 (unfinished)", "2.06 (unfinished)"], "moved_with_spin": false, "rise_in_the_cell's_pressure_from_start_to_top_GPa": -0.03}}, {"cell": 2, "solution_energy_eV": {"PBEsol": 0.87, "RPBE": 1.14}, "end_over_start_eV": {"PBEsol": 1.8, "RPBE": 1.61}, "log10_of_the_hop's_rate_per_s": {"100 °C": {"r²SCAN": -16.5, "PBEsol": -19.1, "RPBE": -14.3, "spread": 4.8}, "400 °C": {"r²SCAN": -3.1, "PBEsol": -4.6, "RPBE": -1.9, "spread": 2.7}}, "in_r²SCAN": {"start's_distance_from_the_void_Å": 1.0, "at_the_start": {"neighbours": {"Al": {"count": 2, "shortest_Å": 2.64, "mean_Å": 2.78}, "N": {"count": 1, "shortest_Å": 2.38, "mean_Å": 2.38}, "Ta": {"count": 6, "shortest_Å": 2.7, "mean_Å": 3.01}}, "charge_e": -1.09, "volume_Å³": 23.2, "moment_μB": 0.0}, "host_atoms_displaced_over_1_Å_at_the_start": {"N": 1}, "rise_in_the_cell's_pressure_on_insertion_GPa": 1.73, "estimated_change_at_a_relaxed_volume_eV": {"solution_energy": -0.03, "barrier": -0.19}, "at_the_top": {"neighbours": {"Al": {"count": 1, "shortest_Å": 2.29, "mean_Å": 2.29}, "Ta": {"count": 7, "shortest_Å": 2.51, "mean_Å": 2.92}}, "charge_e": null, "moment_μB": 0.0}, "moving_most_across_the_top": "the guest", "at_the_end": {"neighbours": {"Al": {"count": 1, "shortest_Å": 2.35, "mean_Å": 2.35}, "Ta": {"count": 9, "shortest_Å": 2.5, "mean_Å": 2.96}}, "charge_e": -1.92, "volume_Å³": 23.7, "moment_μB": 0.0}, "jump_Å": 3.67, "neighbours_left_behind": 7, "other_atoms_that_moved_over_1_Å": [], "band": [[0.0, 0.0], [0.0, 0.07], [0.7, 0.47], [1.0, 0.76], [1.5, 1.25], [2.3, 1.56], [2.3, 1.85], [2.8, 2.06], [3.2, 2.13], [3.5, 2.1], [3.7, 1.76]], "other_bands'_tops_eV": ["0.93 (to no well)", "3.30 (unfinished)", "7.42 (unfinished)", "2.72 (unfinished)"], "moved_with_spin": false, "rise_in_the_cell's_pressure_from_start_to_top_GPa": 2.07}}, {"cell": 2, "took_the_site_of_a_host_atom": "N", "solution_energy_eV": {"r²SCAN": 2.13, "PBEsol": 1.83, "RPBE": 2.01}, "barrier_eV": {"r²SCAN": 0.73, "PBEsol": 0.72, "RPBE": 0.61}, "top_over_the_element_eV": {"r²SCAN": 2.86, "PBEsol": 2.55, "RPBE": 2.62}, "end_over_start_eV": {"r²SCAN": 0.1, "PBEsol": 0.41, "RPBE": 0.06}, "log10_of_the_hop's_rate_per_s": {"100 °C": {"r²SCAN": 3.0, "PBEsol": 3.2, "RPBE": 4.6, "spread": 1.6}, "400 °C": {"r²SCAN": 7.7, "PBEsol": 7.8, "RPBE": 8.6, "spread": 0.9}}, "in_r²SCAN": {"start's_distance_from_the_void_Å": 2.3, "at_the_start": {"neighbours": {"Al": {"count": 1, "shortest_Å": 2.63, "mean_Å": 2.63}, "Ta": {"count": 6, "shortest_Å": 2.64, "mean_Å": 2.85}}, "charge_e": -0.96, "volume_Å³": 22.6, "moment_μB": 0.0}, "host_atoms_displaced_over_1_Å_at_the_start": {"N": 2, "Ta": 1}, "rise_in_the_cell's_pressure_on_insertion_GPa": 2.15, "estimated_change_at_a_relaxed_volume_eV": {"solution_energy": -0.06, "barrier": -0.04}, "at_the_top": {"neighbours": {"Al": {"count": 1, "shortest_Å": 2.46, "mean_Å": 2.46}, "N": {"count": 1, "shortest_Å": 2.41, "mean_Å": 2.41}, "Ta": {"count": 6, "shortest_Å": 2.62, "mean_Å": 2.99}}, "charge_e": -0.92, "volume_Å³": 23.2, "moment_μB": 0.0}, "moving_most_across_the_top": "N, 2.4 Å from the guest", "at_the_end": {"neighbours": {"Al": {"count": 2, "shortest_Å": 2.41, "mean_Å": 2.48}, "Ta": {"count": 4, "shortest_Å": 2.78, "mean_Å": 2.94}}, "charge_e": -1.22, "volume_Å³": 25.0, "moment_μB": 0.0}, "jump_Å": 2.28, "neighbours_left_behind": 3, "other_atoms_that_moved_over_1_Å": ["N 1.5", "Al 1.4", "N 1.0"], "band": [[0.0, 0.0], [0.2, 0.18], [0.4, 0.5], [0.7, 0.24], [1.0, 0.28], [1.4], [1.7, 0.35], [1.9, 0.3], [2.0, 0.25], [2.1, 0.33], [2.3, 0.09]], "other_bands'_tops_eV": ["0.77", "0.77", "1.48 (unfinished)", "1.73 (unfinished)"], "moved_with_spin": false, "rise_in_the_cell's_pressure_from_start_to_top_GPa": 0.52}}, {"cell": 3, "solution_energy_eV": {"r²SCAN": 1.62, "PBEsol": 1.2, "RPBE": 1.66}, "barrier_eV": {"r²SCAN": 2.35, "PBEsol": 2.1, "RPBE": 2.03}, "top_over_the_element_eV": {"r²SCAN": 3.97, "PBEsol": 3.3, "RPBE": 3.69}, "end_over_start_eV": {"r²SCAN": 2.26, "PBEsol": 2.04, "RPBE": 1.91}, "log10_of_the_hop's_rate_per_s": {"100 °C": {"r²SCAN": -18.9, "PBEsol": -15.5, "RPBE": -14.5, "spread": 4.4}, "400 °C": {"r²SCAN": -4.5, "PBEsol": -2.6, "RPBE": -2.0, "spread": 2.5}}, "in_r²SCAN": {"start's_distance_from_the_void_Å": 0.8, "at_the_start": {"neighbours": {"Al": {"count": 1, "shortest_Å": 2.35, "mean_Å": 2.35}, "Ta": {"count": 7, "shortest_Å": 2.65, "mean_Å": 3.07}}, "charge_e": -1.06, "volume_Å³": 23.4, "moment_μB": 0.0}, "host_atoms_displaced_over_1_Å_at_the_start": {"N": 1}, "rise_in_the_cell's_pressure_on_insertion_GPa": 1.75, "estimated_change_at_a_relaxed_volume_eV": {"solution_energy": -0.06, "barrier": -0.11}, "at_the_top": {"neighbours": {"Al": {"count": 1, "shortest_Å": 2.33, "mean_Å": 2.33}, "N": {"count": 2, "shortest_Å": 2.15, "mean_Å": 2.23}, "Ta": {"count": 5, "shortest_Å": 2.76, "mean_Å": 2.99}}, "charge_e": -0.87, "volume_Å³": 23.3, "moment_μB": 0.0}, "moving_most_across_the_top": "the guest", "at_the_end": {"neighbours": {"Al": {"count": 1, "shortest_Å": 2.33, "mean_Å": 2.33}, "N": {"count": 2, "shortest_Å": 2.17, "mean_Å": 2.24}, "Ta": {"count": 4, "shortest_Å": 2.75, "mean_Å": 2.86}}, "charge_e": -0.83, "volume_Å³": 22.9, "moment_μB": 0.0}, "jump_Å": 4.25, "neighbours_left_behind": 8, "other_atoms_that_moved_over_1_Å": ["Al 1.9", "Al 1.2", "N 1.0"], "band": [[0.0, 0.0], [0.3, 0.48], [0.6, 0.97], [0.9, 0.88], [1.3, 1.13], [1.9, 1.2], [2.2, 1.38], [2.6, 1.72], [3.5, 2.14], [4.2, 2.26], [4.2, 2.21]], "other_bands'_tops_eV": ["1.17 (to no well)", "3.58 (unfinished)"], "moved_with_spin": false, "rise_in_the_cell's_pressure_from_start_to_top_GPa": 1.2}}, {"cell": 3, "solution_energy_eV": {"r²SCAN": 0.61, "PBEsol": 0.74, "RPBE": 0.65}, "barrier_eV": {"PBEsol": 1.7, "RPBE": 1.64}, "top_over_the_element_eV": {"PBEsol": 2.43, "RPBE": 2.29}, "end_over_start_eV": {"PBEsol": 1.3, "RPBE": 1.36}, "log10_of_the_hop's_rate_per_s": {"100 °C": {"r²SCAN": -12.7, "PBEsol": -10.0, "RPBE": -9.3, "spread": 3.4}, "400 °C": {"r²SCAN": -1.1, "PBEsol": 0.4, "RPBE": 0.9, "spread": 2.0}}, "in_r²SCAN": {"start's_distance_from_the_void_Å": 2.1, "at_the_start": {"neighbours": {"Al": {"count": 3, "shortest_Å": 2.4, "mean_Å": 2.48}, "N": {"count": 1, "shortest_Å": 2.26, "mean_Å": 2.26}, "Ta": {"count": 5, "shortest_Å": 2.75, "mean_Å": 2.9}}, "charge_e": null, "moment_μB": 0.0}, "host_atoms_displaced_over_1_Å_at_the_start": {"Al": 1, "N": 1}, "rise_in_the_cell's_pressure_on_insertion_GPa": 2.95, "estimated_change_at_a_relaxed_volume_eV": {"solution_energy": -0.17, "barrier": -0.02}, "at_the_top": {"neighbours": {"Al": {"count": 2, "shortest_Å": 2.94, "mean_Å": 2.98}, "Ta": {"count": 5, "shortest_Å": 2.68, "mean_Å": 2.97}}, "charge_e": null, "moment_μB": 0.0, "atoms_near": "N 0.35 1.45 -2.05; N -0.11 -1.70 1.96; Ta 2.00 -0.96 1.51; Ta -1.26 -0.10 2.44; Ta 0.59 -0.51 -2.71; Al -1.49 1.92 -1.66; N 2.99 0.18 -0.08; Al 0.94 -2.84 -0.30; N -1.05 2.88 -0.04; Al -0.97 -2.36 -1.79; N -2.82 0.65 1.34; Ta 2.35 1.91 1.05; N -2.76 0.59 -1.74; Ta 2.57 1.30 -1.80"}, "moving_most_across_the_top": "the guest", "at_the_end": {"neighbours": {"Al": {"count": 1, "shortest_Å": 2.96, "mean_Å": 2.96}, "N": {"count": 2, "shortest_Å": 2.41, "mean_Å": 2.41}, "Ta": {"count": 7, "shortest_Å": 2.66, "mean_Å": 3.0}}, "charge_e": -0.59, "volume_Å³": 21.3, "moment_μB": 0.0}, "jump_Å": 2.11, "neighbours_left_behind": 5, "other_atoms_that_moved_over_1_Å": ["N 1.7", "Al 1.1"], "band": [[0.0, 0.0], [0.1, 0.56], [0.2, 0.8], [0.2, 1.18], [0.4, 1.45], [1.2, 2.0], [2.1, 1.61]], "other_bands'_tops_eV": ["1.70 (to no well)", "3.12 (unfinished)", "3.48 (unfinished)", "4.02 (unfinished)"], "proposed_paths_that_gave_no_band": 1, "moved_with_spin": false, "rise_in_the_cell's_pressure_from_start_to_top_GPa": 0.14}}], "run_times": ["a search for paths on the learned potential PET-MAD-S 1.6 (113 atoms): 3,073 s on 16 vCPUs (AMD EPYC).", "r²SCAN relaxations and elastic bands in our DFT code, for a guest in a void, 17 runs (113 atoms): 42 to 116 s each on one H100.", "searches for saddles and their ends with a learned potential, and not DFT, 8 runs (113 atoms): 23 to 77 s each on one shared H100.", "searches for lower electronic states, and single points in r²SCAN, PBEsol and RPBE, in our DFT code, 6 runs (113 atoms): 106 to 128 s each on one H100.", "a search for paths on the learned potential PET-MAD-S 1.6, 3 runs (113 atoms): 2,035 to 2,359 s each on 4 vCPUs (AMD EPYC).", "r²SCAN relaxation of an element's crystal in our DFT code (1 atoms): 7 s on 8 vCPUs (AMD EPYC).", "PBEsol relaxation of an element's crystal in our DFT code (1 atoms): 7 s on 8 vCPUs (AMD EPYC).", "RPBE relaxation of an element's crystal in our DFT code (1 atoms): 7 s on 8 vCPUs (AMD EPYC).", "searches for lower electronic states, and single points in r²SCAN, PBEsol and RPBE, in our DFT code, 3 runs (112 atoms): 40 to 44 s each on one H200."]}